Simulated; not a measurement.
{"formula": "Ba2RhAg", "space_group": "Amm2", "property": "optical response and colour of a metal", "method": {"name": "r²SCAN", "program": "dft", "known_error": "In our tests on 21 metals, its reflectance near 633 nm missed the measured one by 4 percentage points in the median, but by 19 to 28 in copper, TiN and AuAl₂, and in an earlier test by 38 in VN."}, "notes": ["The spectrum is that of independent particles, without local fields or spin–orbit coupling. The free electrons' damping isn't calculated, but taken as 0.1 eV. The transitions between bands are smeared by 0.1 eV, and their lifetimes, which would smooth peaks and dips, are left out.", "A reflectance is a flat surface's at normal incidence, and the colour is that of its mirror reflection in daylight. They and ε are means over polarisations. The film is free-standing and has that mean ε, and the sunlight is AM1.5G. The sphere is far smaller than the wavelength, and a value for a range is a mean over photon energy. The dip is the lowest clear local minimum from 390 to 750 nm, and its place is only rough.", "r²SCAN puts the filled d bands of Ag too high, so any transitions from them begin too low, in a true metal by some tenths of an eV."], "caution": "Some of these results are doubtful; see the notes after them.", "values": {"unscreened_plasma_energy_of_free_electrons_eV": null, "polarisation_of_plasmon_and_onset": "none, as they are those of the mean ε", "lowest_plasmon_eV": null, "interband_onset_eV": null, "reflectance_percent": {"450 nm": 50, "550 nm": 49, "633 nm": 51, "650 nm": 51}, "permittivity_at_633_nm": {"ε1": 0.49, "ε2": 15}, "dip_in_reflectance": {"wavelength_nm": 490, "reflectance_percent": 47}, "interband_ε2": {"0.5 eV": 39, "0.75 eV": 35, "1 eV": 30, "1.25 eV": 20, "1.5 eV": 19, "2 eV": 15, "3 eV": 10, "5 eV": 2.8}, "colour_CIELAB": {"L*": 76, "a*": 2, "b*": 0, "C*": 2}, "sunlight_absorbed_by_an_opaque_piece_percent": 48, "daylight_through_a_10_nm_film_percent": 31, "width_of_hyperbolic_range_eV": 0.0, "absorption_of_a_small_sphere_in_water_um2_per_um3": {"400 to 700 nm": 20, "700 to 1350 nm": 6.1}, "mean_interband_ε2_from_800_to_2500_nm": 28}, "structure": {"cell": {"a": 4.723, "b": 4.569, "c": 11.746}, "sites": [["Ba", "2a", 0, 0, 0], ["Ba", "2b", 0.5, 0, 0.2779], ["Rh", "2a", 0, 0, 0.6995], ["Ag", "2b", 0.5, 0, 0.5781]], "relaxed_in": "r²SCAN", "starting_structure": "a calculated one from the Alexandria database"}, "ground_state": {"method": "r²SCAN", "program": "dft", "energy_above_hull_meV_per_atom": 47, "magnetic_order": "none"}, "notes_on_the_results": {"notes": ["In this method it is a semimetal, whose few free carriers depend on how the Fermi level is smeared. Their plasma energy comes out about 1.4 eV (1.8 along a, 1.1 along b and 1.1 along c), which is too rough to count as a value, and the plasmon gets none either.", "Up to 8 eV, the mean ε₂ of the transitions between bands has a local peak of 3.3 at 5.6 eV. It is already over 1 at 0.3 eV, the lowest energy that is looked at, so no onset is given.", "At 633 nm, by axis, ε is −8.1 + 15i along a, 2.1 + 15i along b and 7.5 + 16i along c. Depending on the polarisation, it reflects 62% along a, 47% along b and 45% along c, a contrast of 17 points.", "Between 0.5 and 5 eV, a small sphere of it in water absorbs with its most prominent peak at 4.34 eV, where its cross-section for each volume is 116 μm² per μm³ and ε is −2.2 + 2.3i for the polarisation that absorbs most. The sphere's plasmon needs ε₁ near −3.5 and a small ε₂.", "From 0.94 eV to 2.73 eV, ε₁ is negative for one polarisation and positive for another, and that is the widest of several such stretches. But to count as hyperbolic it has to be larger in size than ε₂ in both, and no such range is 0.05 eV wide. Within that stretch it comes nearest at 1.93 eV, where ε is −7.9 + 16i along a, 2.2 + 15i along b and 8.0 + 16i along c."]}, "run_times": {"this_property": ["r²SCAN single point with independent-particle optics (4 atoms, 480 k-points, 240-point k-mesh for the optics, 79 bands, k·p interpolation between the k-points): 74 s on 4 vCPUs (Intel Xeon)."]}}